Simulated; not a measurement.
{"formula": "Sc3Ni3Si", "space_group": "C2/m", "property": "Bader charges", "method": {"name": "r²SCAN, with Bader's analysis of the density", "program": "our DFT code", "known_error": "In our tests on over 100 crystals, our DFT code's and VASP's mean charges of an element differed by 0.01 e in the median, and by about 0.3 e at most, in perchlorates, where our DFT code's match a calculation with all the electrons."}, "notes": ["Sites are numbered by element in the order of the structure's list, and are given only where an element's atoms differ by 0.05 e or more.", "A Bader charge is not an oxidation state: in a salt it's usually smaller, and in an alloy it also counts how the atoms share the space.", "Our own script averages the atoms' charges, and gives any maximum of the density on a bond between two like atoms of a non-metal or metalloid to those atoms.", "Electrons between the atoms, as in an electride, count as an atom's unless the density has a maximum there."], "structure": {"cell": {"a": 9.417, "b": 3.706, "c": 13.477, "beta": 108.01}, "sites": [["Sc", "4i", 0.0164, 0, 0.3844], ["Sc", "4i", 0.1086, 0, 0.9244], ["Sc", "4i", 0.2424, 0, 0.226], ["Ni", "4i", 0.3438, 0, 0.4658], ["Ni", "4i", 0.3938, 0, 0.9252], ["Ni", "4i", 0.4664, 0, 0.7711], ["Si", "4i", 0.2707, 0, 0.6164]], "relaxed_in": "r²SCAN", "starting_structure": "a calculated one from the Alexandria database"}, "values": {"mean_charges_e": {"Sc": 1.52, "Ni": -1.32, "Si": -0.6}, "charges_of_unlike_sites_e": {"Sc1": 1.56, "Sc2": 1.48, "Sc3": 1.51, "Ni1": -0.95, "Ni2": -1.5, "Ni3": -1.5}, "mean_basin_volumes_Å3": {"Sc": 11.6, "Ni": 20.0, "Si": 17.2}}, "ground_state": {"method": "r²SCAN", "program": "our DFT code", "energy_above_hull_meV_per_atom": 77, "magnetic_order": "none"}, "run_times": {"this_property": ["Our DFT code, r²SCAN single point with Bader charges (14 atoms, 432 k-points): 26 s on 16 vCPUs (AMD EPYC)."]}}